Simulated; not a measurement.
{"formula": "Na3Tm2InSe6", "space_group": "C2/m", "property": "point defect", "of": {"defect": "Na vacancy", "site": ["Na", "4g", 0, 0.3342, 0]}, "method": {"name": "r²SCAN+rVV10 supercell at one k-point, searched from several starting structures in PBEsol, corrected for its size, and set against HSE06's band edges", "program": "VASP 6.6.1, with our DFT code for the band edges and the permittivity, and pydefect 0.10.1 for the correction", "known_error": "This sort of defect wasn't checked systematically, but donors' levels deeper than 0.1 eV were 0.4 eV from measured ones on average, and anion vacancies' 0.6 eV, and localised holes were up to 0.8 eV too deep; formation energies were 0.5 eV off for Schottky and Frenkel pairs, nearly all in halides, and a like calculation of neutral oxygen vacancies was 0.8 eV off."}, "notes": ["The remaining notes are on the crystal's structure and ground state.", "Tm is calculated as trivalent, with its 4f electrons held in the core, so their moment and levels are left out. Its PAW file is pslibrary's, regenerated with an added f projector that was set by agreement with VASP.", "Tm's empty 4f level may really lie below the conduction band, and narrow the gap.", "The gap in r²SCAN+rVV10 is typically 20 to 30% too narrow, by our tests."], "caution": "Some of these results are doubtful; see the notes after them.", "values": {"host_band_gap_eV": 2.21, "stable_charges": [0, -1], "further_charges_may_be_stable": true, "transition_levels": [{"charges": "0/-1", "above_valence_band_eV": 0.26, "below_conduction_band_eV": 1.94}], "formation_energy_with_fermi_level_at_valence_band_top_eV": {"+1": 1.37, "0": 1.15, "-1": 1.42}, "formation_energy_with_fermi_level_in_mid_gap_eV": 0.31, "growth_for_these_energies": {"favours_the_defect": "most", "chemical_potentials_from_elements_at_0_K_eV": {"Na": -2.38}, "in_equilibrium_with": ["the phases into which the crystal would decompose, in its place", "elemental Se", "solid NaInSe₂ from the Materials Project", "solid In₂Se₃ from the Materials Project"]}, "opposite_growth": {"chemical_potentials_from_elements_at_0_K_eV": {"Na": -1.29}, "in_equilibrium_with": ["the phases into which the crystal would decompose, in its place", "solid NaInSe₂ from the Materials Project", "solid Na₂In₂Se₃ (structure by analogy)", "solid Na₅InSe₄ (structure by analogy)"], "adds_to_formation_energy_eV": 1.09}, "unpaired_electrons": {"0": 1, "-1": 0}}, "structure": {"cell": {"a": 6.973, "b": 12.076, "c": 7.272, "beta": 108.61}, "sites": [["Na", "2a", 0, 0, 0], ["Na", "4g", 0, 0.3342, 0], ["Tm", "4h", 0, 0.1667, 0.5], ["In", "2d", 0, 0.5, 0.5], ["Se", "4i", 0.247, 0, 0.7281], ["Se", "8j", 0.2409, 0.3353, 0.7289]], "relaxed_in": "r²SCAN+rVV10", "starting_structure": "a calculated one from the Alexandria database"}, "ground_state": {"method": "r²SCAN+rVV10", "program": "our DFT code", "energy_above_hull_meV_per_atom": 19, "magnetic_order_without_4f_moments": "none"}, "notes_on_the_results": {"notes": ["Charges from +1 to −1 were calculated, in a supercell of 48 atoms whose images lie 10.8 Å apart. There, at one mean-value k-point, away from Γ, VASP relaxed eight defect structures with PBEsol, and then, with r²SCAN+rVV10, the best at each charge that the defect held. A relaxation stops, often at its first step in the second functional, once it is predicted to gain under 4 meV more in the first or 8 meV in the second, and that gain is counted. One that runs out of steps may have up to 50 meV left. The size correction (after Kumagai and Oba) uses a static permittivity of 9.2 to 16.6 by axis. Of two sites it is on the one that is lowest at a charge of −1, by 0.00 eV in PBEsol. Its other charges were started only there, and on another site its levels may differ.", "Aligned by the mean electrostatic potential, HSE06's valence-band top lies 0.27 eV below r²SCAN+rVV10's, and its conduction-band bottom 0.18 eV above r²SCAN+rVV10's, whose gap is 1.76 eV with the supercell's settings. The 4f electrons of Tm are held in the core, so any band edge, level or trapping that they would bring is left out. Unless it is said below, a deep level stays put while those edges move, so its depth changes by that edge's shift.", "At the level (0/−1) the hole is localised on a single Se (one with 1 In, 2 Na and 2 Tm neighbours). Its energy is taken from the orbital that it empties, in the distorted cell with that orbital filled, since r²SCAN would spread it out, and moves with the valence-band top from r²SCAN to HSE06. In our tests holes that spread this far over their neighbours came out 0.2 to 0.3 eV too deep in a cell of the usual size. So this acceptor may really be shallow. It isn't known whether the defect can turn positive, since no starting structure put a second hole into the first one's distortion.", "At a charge of −1, its 6 nearest Se (at first 2.97 to 3.01 Å away) move by under 0.05 Å on average. At a charge of 0 the defect has the localised hole. 44% of its orbital is on one Se, with 23% in all on three more Se nearby. The first Se's bond to In, of 2.72 Å, lengthens by 0.38 Å, its 2 bonds to Tm, of 2.82 Å, lengthen by 0.02 Å, and its 2 bonds to Na, of 2.95 Å, lengthen by 0.05 Å. The Se moves 0.18 Å relative to those neighbours.", "At a charge of +1 it or the atoms near it can rearrange, but the best such structure that was found misses being stable by 0.22 eV where it comes nearest: its 6 nearest Se (at first 2.97 to 3.01 Å away) move by up to 0.2 Å outwards and 0.7 Å inwards, and two Se have formed a bond of 2.45 Å.", "The competing phases have Tm only as trivalent, so a real phase with another valence could raise the defect's least cost. These energies put the crystal 19 meV per atom above its competing phases of other formulas, which is within the functional's error, so it is taken as level with them, which narrows the chemical potentials' range or fixes them.", "The following capture's numbers are only for information, and aren't settled, since the carrier is loosely trapped, and in GaN such a one's emission came out 0.8 eV too low. At a charge of 0 the defect can capture an electron from the conduction-band bottom, which frees 1.94 eV. The atoms then move, by 3.8 amu^½ Å in mass-weighted distance, and give 0.51 eV to phonons, so the emission peaks at 1.43 eV. Of that relaxation, 0.17 eV is the correction for the cell's size, mostly for the ions' polarisation beyond it. The motion and its forces are only those within the cell. By the forces that set off that motion, the phonons' mean energy is 16 meV, and so the Huang–Rhys factor is 32. That makes the band 0.21 eV wide at half its height in the cold, and 0.39 eV at 300 K. The two states' parabolas cross 1.0 eV up, which is the classical barrier to capture without light. Any error in HSE06's gap passes into these energies.", "With the Fermi level at the valence-band top, Tm on Na's site and a distant vacancy of Tm together cost 1.7 eV less, so there this vacancy may turn into such a pair.", "With the Fermi level less than 0.79 eV below the conduction-band bottom its energy is below zero, so it would form until it had pushed the Fermi level back."]}, "run_times": {"this_property": ["Our DFT code, r²SCAN single point, 2 runs (12 atoms): 21 s (32 k-points) and 47 s (135 k-points) on 4 vCPUs (Intel Xeon).", "Our DFT code, r²SCAN single point with band energies (12 atoms, 32 k-points, bands at 84 k-points): 12 s on 16 vCPUs (AMD EPYC).", "Our DFT code, r²SCAN single point with band energies, 3 runs (12 atoms): from 13 s (32 k-points, bands at 11 k-points) to 25 s (84 k-points, bands at 4 k-points) on 4 vCPUs (Intel Xeon), summing to 57 s.", "Our DFT code, HSE06 single point with band energies (12 atoms, 36 k-points, bands at 2 k-points): 97 s on 16 vCPUs (AMD EPYC).", "Our DFT code, r²SCAN DFPT Γ-point phonons, permittivity and Born charges with their ground state (12 atoms, 60 k-points, 320-point k-mesh for the field's response in a reduced basis): 15 min on 16 vCPUs (Intel Xeon).", "pydefect, finite-size charge corrections, 14 runs: 1 to 3 s each on 4 vCPUs (AMD EPYC), summing to 26 s.", "Its runs, timed or not, include those on the perfect crystal, and any on an element, but not those behind its hull of competing phases."]}}